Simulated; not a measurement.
{"formula": "Ti4C", "space_group": "R-3m", "property": "magnetic ground state among collinear orders", "method": {"name": "r²SCAN", "program": "dft", "known_error": "On metals with no moment on V to Ni or in an f shell in our tests, it told rightly whether a magnet has a net moment or is an antiferromagnet in 4 of 7, gave moments to 7 of 18 that have no magnetic order, and made weak magnets' moments several times too large. Its competing phases and elements may have used one too. Put on one zero, their energies agreed within 0.13 meV per atom in nine of ten, but about one magnetic run in fifty ended in another state."}, "notes": ["The moments are spins alone, and a site's is that within a sphere whose radius is about 0.4 of its atom's shortest bond.", "A label such as Ti1 counts that element's sites, in the structure's order."], "caution": "Some of these results are doubtful; see the notes after them.", "values": {"magnetic_order": "antiferromagnetic", "kind_of_order_is_decided_in_this_method": true, "net_moment_μB_per_formula_unit": 0.0, "site_moments_μB": {"Ti1": [0.48, -0.48], "Ti2": [0.05, -0.05]}, "list_of_orders": [{"order": "the ground state's order (spins opposed in 2/3 of the Ti1–Ti1 pairs at 2.84 Å)", "energy_meV_per_magnetic_atom": -5.6}, {"order": "spins opposed in 1/3 of the Ti1–Ti1 pairs at 2.84 Å", "energy_meV_per_magnetic_atom": -4.2}, {"order": "no moments", "energy_meV_per_magnetic_atom": 0}]}, "structure": {"cell": {"a": 3.009, "c": 28.856}, "sites": [["Ti", "6c", 0, 0, 0.2057], ["Ti", "6c", 0, 0, 0.3744], ["C", "3a", 0, 0, 0]], "relaxed_in": "r²SCAN", "starting_structure": "a calculated one from the Alexandria database"}, "ground_state": {"method": "r²SCAN", "program": "dft", "energy_above_hull_meV_per_atom": 80}, "notes_on_the_results": {"notes": ["By their coarse meshes of k-points, the list's energies can be several meV off.", "The crystal's relaxation began in space group C2/m with 5 atoms in the primitive cell, and ended within 0.03 Å of the higher symmetry of space group R-3m.", "Spins are opposed in 2/3 of the Ti1–Ti1 pairs at 2.84 Å and in 2/3 at 3.01 Å. The spins form (101) layers 1.1 to 1.5 Å apart, two up and two down. DFT often gives a metal weak moments that the real one lacks, so this one's may not be real.", "This is the lowest state found from ten collinear starts. The list's distances and energies, per magnetic atom, are from rougher runs with fewer k-points, on the structure relaxed from parallel spins. With the two compared states relaxed and with the full k-points, this state lies 6.2 meV per magnetic atom below the state without moments. The atoms that count as magnetic here are half of the Ti.", "In its magnetic order, a distortion strains the crystal by up to 0.3%, which is averaged out in the structure that is given."]}}